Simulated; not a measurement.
{"formula": "P2S7", "space_group": "P-1", "property": "electronic permittivity and Born charges", "method": {"name": "HSE06 perturbation theory, with the ions held, on the structure from r²SCAN+rVV10", "program": "dft", "known_error": "In our tests of HSE06 on 19 crystals without moments, the electronic permittivity was typically 2% from the measured one, and at worst 35% too low."}, "notes": ["Those differ slightly, which adds to the error of any difference between the runs, and can by itself fail a check.", "The indices and the reflectance, at normal incidence, hold well below the gap and above the vibrations, and the polarisability is by Clausius and Mossotti's relation. A single permittivity is a mean over directions, and the single index and the reflectance follow from the mean electronic permittivity. The principal indices are listed lowest first, and the birefringence is their spread.", "Tensors have x along a and y in the plane of a and b, and a Born tensor is that of the atom at its site's listed position, with a row for each direction of the field. An element's sites are numbered in the structure's order.", "The structure's stability wasn't tested in HSE06.", "The remaining notes are on the crystal's structure and ground state.", "The gap in r²SCAN+rVV10 is typically 20 to 30% too narrow, by our tests."], "caution": "Some of these results are doubtful; see the notes after them.", "values": {"electronic_permittivity": 4.77, "refractive_index": 2.19, "principal_refractive_indices": [2.035, 2.15, 2.358], "birefringence": 0.322, "reflectance_below_the_gap": 0.138, "electronic_polarisability_Å3_per_formula_unit": 28.5, "electronic_permittivity_tensor": [[4.36, 0.23, -0.33], [0.23, 5.34, -0.33], [-0.33, -0.33, 4.62]], "born_charges_e": [{"site": "P1", "mean": 2.55, "tensor": [[2.4, 0.87, -0.44], [1.54, 2.77, 0.36], [-0.06, 1.31, 2.46]]}, {"site": "P2", "mean": 2.5, "tensor": [[1.78, -1.25, -0.28], [-0.91, 3.21, -1.14], [-0.52, 0.03, 2.5]]}, {"site": "S1", "mean": -0.79, "tensor": [[-0.49, -0.1, -0.18], [-0.43, -0.71, -0.36], [-0.37, -0.8, -1.17]]}, {"site": "S2", "mean": -0.49, "tensor": [[-0.48, 0.01, 0.22], [-0.18, -0.39, -0.1], [0.39, -0.09, -0.61]]}, {"site": "S3", "mean": -0.56, "tensor": [[-0.38, 0.15, 0.21], [0.13, -0.47, 0.08], [0.09, 0, -0.83]]}, {"site": "S4", "mean": -1.41, "tensor": [[-1.59, -0.68, 0.13], [-1.02, -1.85, 0.18], [-0.02, -0.07, -0.77]]}, {"site": "S5", "mean": -1.29, "tensor": [[-0.56, 0.31, -0.13], [0.26, -2.05, 1.04], [-0.1, 0.58, -1.27]]}, {"site": "S6", "mean": -0.84, "tensor": [[-1.04, 0.74, 0.07], [0.61, -0.96, 0.2], [0.3, -0.36, -0.52]]}, {"site": "S7", "mean": 0.34, "tensor": [[0.36, -0.05, 0.39], [0, 0.45, -0.25], [0.29, -0.61, 0.21]]}]}, "structure": {"cell": {"a": 6.018, "b": 6.497, "c": 11.102, "alpha": 82.86, "beta": 89.82, "gamma": 85.2}, "sites": [["P", "2i", 0.0546, 0.1703, 0.0644], ["P", "2i", 0.3698, 0.198, 0.5056], ["S", "2i", 0.1567, 0.8474, 0.087], ["S", "2i", 0.1489, 0.7716, 0.7863], ["S", "2i", 0.2426, 0.2507, 0.6774], ["S", "2i", 0.2836, 0.3618, 0.0487], ["S", "2i", 0.2728, 0.4318, 0.3891], ["S", "2i", 0.2834, 0.9, 0.472], ["S", "2i", 0.3747, 0.9915, 0.7872]], "relaxed_in": "r²SCAN+rVV10", "starting_structure": "a calculated one from the Materials Project"}, "ground_state": {"method": "r²SCAN+rVV10", "program": "dft", "energy_above_hull_meV_per_atom": 0, "magnetic_order": "none"}, "notes_on_the_results": {"notes": ["The field's k-mesh was a little too coarse. So HSE06's response is corrected by two thirds of the change that r²SCAN shows from that mesh to a converged one, since HSE06's electronic permittivity changed by about that share in our tests. Uncorrected, the mean electronic permittivity is 4.67."]}, "run_times": {"this_property": ["HSE06 single point (18 atoms, 12 k-points): 12 s on 16 vCPUs (AMD EPYC).", "HSE06 DFPT permittivity and Born charges with their ground state (18 atoms, 12 k-points): 10 min on 32 vCPUs (Intel Xeon).", "r²SCAN DFPT permittivity and Born charges with their ground state (18 atoms, 12 k-points): 38 s on 16 vCPUs (AMD EPYC).", "r²SCAN DFPT permittivity and Born charges with their ground state (18 atoms, 40 k-points, further k-points of its own for the field's response): 15 s on 16 vCPUs (AMD EPYC).", "Together these used 5.6 vCPU-hours."]}}